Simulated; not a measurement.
{"formula": "C18H12Cl4", "space_group": "P2_1/c", "property": "relaxed structure and formation energy", "method": {"name": "r²SCAN+rVV10", "program": "dft", "known_error": "On molecular and organic crystals with hydrogen in our tests, none with a Hubbard U, it put 14 formation energies 0.1 eV per atom below their measured enthalpies, and made volumes 5% too small, on average. Its competing phases and elements may have used any of our builds. Put on one zero, their energies agreed within 0.13 meV per atom in nine of ten, but about one magnetic run in fifty ended in another state."}, "notes": ["The hull is built from a list of measured and predicted phases of these elements, in the same method. Most of those were relaxed by a learned potential and then loosely by DFT, which in a few left the potential's cell as it was.", "The formation energy leaves out zero-point energy, which matters with so much hydrogen.", "The cohesive energy is relative to free atoms, and not to free molecules.", "An organic compound can lie far above the hull and still keep, since its bonds change only over high barriers.", "The groups are judged by their atoms' distances, and leave out bonds to metals.", "A label such as C1 counts that element's sites, in the structure's order.", "The formation energy is relative to graphite, H₂ molecules and Cl₂ molecules.", "Our list of phases has no other structure of this formula, so none was compared."], "caution": "Some of these results are doubtful; see the notes after them.", "values": {"formation_energy_eV_per_atom": -0.024, "energy_above_hull_meV_per_atom": 200, "cohesive_energy_eV_per_atom": 5.08, "band_gap_eV": 1.77, "gap_is_direct": true, "least_direct_gap_eV": 1.77, "density_g_per_cm3": 1.61, "volume_Å3_per_atom": 11.22, "magnetic_order": "none", "covalent_groups_of_non_metals_per_formula_unit": {"C18H12Cl4": 1}, "dimensions_of_bonding": 0, "is_polar": false, "nearest_neighbours_Å": {"C–H": 1.08, "C–C": 1.36, "C–Cl": 1.73}, "neighbours": {"C1, C2, C3, C6, C7 and C9": "1 H at 1.08 to 1.09 Å and 2 C at 1.36 to 1.44 Å (C–C–C 119 to 127°)", "C4 and C8": "2 C at 1.39 to 1.41 Å (121 to 123° apart) and 1 Cl at 1.73 to 1.74 Å", "C5": "3 C (2 at 1.41 and 1 at 1.44 Å)", "H1, H2, H3, H4, H5 and H6": "1 C at 1.08 to 1.09 Å", "Cl1 and Cl2": "1 C at 1.73 to 1.74 Å"}, "lowest_mixture_of_other_formulas": [{"formula": "C", "share_of_atoms": 0.471}, {"formula": "CH4", "space_group": "I-43m", "share_of_atoms": 0.294, "formation_energy_eV_per_atom": -0.258, "structure_is_from": "the Materials Project"}, {"formula": "HCl", "space_group": "Cmc2_1", "share_of_atoms": 0.235, "formation_energy_eV_per_atom": -0.632, "structure_is_from": "the Materials Project"}], "energy_above_that_mixture_meV_per_atom": 200}, "structure": {"cell": {"a": 3.82, "b": 13.548, "c": 14.739, "beta": 90.68}, "sites": [["C", "4e", 0.0093, 0.0394, 0.4714], ["C", "4e", 0.1368, 0.6245, 0.1697], ["C", "4e", 0.1683, 0.5453, 0.114], ["C", "4e", 0.266, 0.7252, 0.3075], ["C", "4e", 0.2885, 0.6357, 0.2593], ["C", "4e", 0.393, 0.7363, 0.3954], ["C", "4e", 0.4107, 0.0666, 0.1077], ["C", "4e", 0.4451, 0.1564, 0.063], ["C", "4e", 0.4548, 0.5574, 0.3053], ["H", "4e", -0.0241, 0.6851, 0.1457], ["H", "4e", 0.1723, 0.102, 0.4909], ["H", "4e", 0.2809, 0.005, 0.0748], ["H", "4e", 0.3316, 0.0172, 0.6333], ["H", "4e", 0.3647, 0.6941, 0.9306], ["H", "4e", 0.4778, 0.0133, 0.7716], ["Cl", "4e", 0.0782, 0.671, 0.7574], ["Cl", "4e", 0.2838, 0.1691, 0.9534]], "relaxed_in": "r²SCAN+rVV10", "before_relaxation": {"source": "a measured one from the Crystallography Open Database", "space_group": "P2_1/c", "cell": {"a": 3.95, "b": 13.639, "c": 15.163, "beta": 92.39}, "sites": [["C", "4e", 0.0095, 0.0385, 0.4727], ["C", "4e", 0.1318, 0.6234, 0.1662], ["C", "4e", 0.1596, 0.5461, 0.1129], ["C", "4e", 0.2674, 0.7237, 0.3011], ["C", "4e", 0.2833, 0.6354, 0.255], ["C", "4e", 0.3969, 0.7352, 0.3866], ["C", "4e", 0.4172, 0.0674, 0.1146], ["C", "4e", 0.446, 0.1563, 0.0724], ["C", "4e", 0.4471, 0.5578, 0.3003], ["H", "4e", 0.0057, 0.6756, 0.1444], ["H", "4e", 0.16, 0.0941, 0.4901], ["H", "4e", 0.2954, 0.0093, 0.09], ["H", "4e", 0.2984, 0.0057, 0.6319], ["H", "4e", 0.3841, 0.7003, 0.9163], ["H", "4e", 0.4704, 0.0044, 0.7713], ["Cl", "4e", 0.0787, 0.6734, 0.7511], ["Cl", "4e", 0.2814, 0.1694, 0.9647]]}}, "measured": ["Measured at 278 K: a = 3.950 Å, b = 13.639 Å, c = 15.163 Å and β = 92.39° (Acta Crystallographica C, 2003; COD 2013347). The relaxed volume is 6.5% smaller. In the measured cell, the relaxed fractional coordinates put every atom but H within 0.18 Å of its measured place, and every H within 0.25 Å. A measured place of H is often rough, above all where it was found with X-rays, which hardly see H and put it too near the atom that it is bonded to."], "notes_on_the_results": {"notes": ["DFT reaches this structure both by itself and after a learned potential has taken the relaxation's first steps. No distortion of lower symmetry was looked for, except any that an order of spins or orbitals brings, so the crystal may be unstable against one.", "Its volume ends 7% smaller than in the measured structure from which it began. The calculation leaves out thermal and zero-point expansion.", "The strongest bonds, judged by their lengths, form separate C₁₈H₁₂Cl₄ groups, and the shortest contact between those is H–H at 2.44 Å. Between atoms other than H it is Cl–Cl at 3.39 Å.", "No moments survive from a start with parallel spins.", "The band gap is direct, at the zone-boundary point k = (0.5, 0, 0). Here k is in the reciprocal axes of the conventional cell.", "In our tests on crystals of molecules, so narrow a gap in r²SCAN+rVV10 was typically 25 to 40% narrower than HSE06's, which may itself be too narrow."]}, "run_times": {"relaxation_and_ground_state": ["The learned potential PET-MAD, first guess at the structure, which DFT may not use (68 atoms): 37 s on 4 vCPUs (AMD EPYC).", "r²SCAN+rVV10 single point, 2 runs (68 atoms, 12 k-points, spin-polarised): 18 to 19 s each on 16 vCPUs (AMD EPYC).", "r²SCAN+rVV10 relaxation, 5 runs (68 atoms): from 10 s (8 k-points, 3 steps) to 44 s (12 k-points, 15 steps) on 16 vCPUs (AMD EPYC), summing to 1.8 min.", "r²SCAN+rVV10 single point with band energies, 2 runs (68 atoms, 12 k-points): 10 s (bands at 5 k-points) and 18 s (bands at 29 k-points) on 16 vCPUs (AMD EPYC).", "Together these used 49 vCPU-minutes."]}}